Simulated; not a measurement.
{"formula": "TiNi2B4", "space_group": "Immm", "property": "electric field gradients and quadrupole couplings", "method": {"name": "r²SCAN", "program": "our DFT code", "known_error": "In our tests on 74 crystals, 83 quadrupole couplings of various elements lay typically 10% from the measured ones, and within 25% four times in five, though small ones can be far off."}, "notes": ["The gradients are for atoms at rest. Vzz is the tensor's principal value of largest size. A coupling is the size of eQVzz/h, for the isotope's tabulated quadrupole moment Q (Stone, IAEA, INDC(NDS)-0833, 2021). A site's number counts its element's sites in the structure's order.", "The gradient at Ni is less sure than the known error says. In our repeats of gradients over 0.3 × 10²¹ V/m² that passed our other checks, our DFT code's and VASP's sizes differed by over a quarter at 17 of 48 sites of Ni and 12 of 44 of Ir, against 4% of all others."], "caution": "Some of these results are doubtful; see the notes after them.", "values": {"sites": {"Ti": {"Vzz_1e21_V_per_m2": -2.83, "asymmetry": 0.53, "isotope": "49Ti", "quadrupole_coupling_size_MHz": 16.9, "highest_NQR_line_MHz": 3.51}, "Ni": {"Vzz_1e21_V_per_m2": 3.19, "asymmetry": 0.51, "isotope": "61Ni", "quadrupole_coupling_size_MHz": 12.5, "highest_NQR_line_MHz": 6.51}, "B1": {"Vzz_1e21_V_per_m2": -0.38, "asymmetry": 0.19, "Vzz_axis": "along a", "isotope": "11B", "quadrupole_coupling_size_MHz": 0.374, "highest_NQR_line_MHz": 0.188}, "B2": {"Vzz_1e21_V_per_m2": 0.63, "asymmetry": 0.02, "Vzz_axis": "along b", "isotope": "11B", "quadrupole_coupling_size_MHz": 0.616, "highest_NQR_line_MHz": 0.308}}}, "structure": {"cell": {"a": 2.985, "b": 3.099, "c": 12.389}, "sites": [["Ti", "2a", 0, 0, 0], ["Ni", "4j", 0.5, 0, 0.1889], ["B", "4i", 0, 0, 0.4295], ["B", "4j", 0.5, 0, 0.3549]], "relaxed_in": "r²SCAN", "starting_structure": "a calculated one from the Alexandria database"}, "ground_state": {"method": "r²SCAN", "program": "our DFT code", "energy_above_hull_meV_per_atom": 39, "magnetic_order": "none"}, "notes_on_the_results": {"notes": ["By Löwdin's projections, B1's p orbital along the axis of Vzz holds 0.90 electrons, and the two across it 0.92 each on average; B2's p orbital along the axis of Vzz holds 0.90 electrons, and the two across it 0.92 each on average. These counts move charge from anions to cations, so they compare only between sites with like neighbours, and to about 0.03 electron. In our tests an imbalance of under 0.2 electron followed the gradient poorly.", "At Ti and Ni, a coarser mesh of k-points may change the gradient by up to a quarter, or by 0.04 × 10²¹ V/m² where it is small."]}, "run_times": {"this_property": ["Our DFT code, r²SCAN single point with electric field gradients, 2 runs (7 atoms): 10 s (3,087 k-points) and 15 s (6,561 k-points) on 16 vCPUs (AMD EPYC).", "Our DFT code, r²SCAN single point (7 atoms, 1,600 k-points): 12 s on 4 vCPUs (AMD EPYC).", "Together these used 7.5 vCPU-minutes."]}}